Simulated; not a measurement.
{"formula": "FePt2", "space_group": "I4/mmm", "property": "plasma frequency and Fermi velocity", "method": {"name": "r²SCAN", "program": "The DFT code and BoltzTraP2 26.3.1", "known_error": "In our tests on 28 metals, its plasma frequencies missed the measured ones by 13% in the median and were mostly too high, most of all in the magnets Fe and FeSn, at 1.7 and 2.6 times the measured."}, "notes": ["BoltzTraP2 interpolated the bands from 387 irreducible k-points. The sums over the Fermi surface are at 300 K, without spin–orbit coupling. The plasma frequency is Drude's, unscreened. All electrons are taken to have one mean free path λ, which isn't calculated. Correlations that make electrons heavier are left out.", "These are the figures of the magnetic order that is given, and can change much with that order.", "The remaining notes are on the crystal's structure and ground state.", "r²SCAN puts the magnetic metals Cr, Fe and Co too low in energy beside many of their compounds, so one that has been made can seem unstable, most of all where that element is among its competing phases.", "r²SCAN can give a metal moments that are too large, or that the real one lacks, and can choose the wrong order."], "structure": {"cell": {"a": 2.746, "c": 11.44}, "sites": [["Fe", "2a", 0, 0, 0], ["Pt", "4e", 0, 0, 0.3424]], "relaxed_in": "r²SCAN", "starting_structure": "a calculated one from the Alexandria database"}, "values": {"plasma_frequency_eV": 7.11, "rms_fermi_velocity_1e5_m_per_s": 7.0, "resistivity_times_mean_free_path_1e-16_ohm_m2": 7.69, "lowest_plasma_frequency_eV": 5.55, "highest_plasma_frequency_eV": 7.77, "resistivity_times_mean_free_path_along_best_axis_1e-16_ohm_m2": 6.14, "resistivity_times_mean_free_path_along_worst_axis_1e-16_ohm_m2": 15.5, "spin_polarisation_of_current_percent": 28}, "ground_state": {"method": "r²SCAN", "program": "dft", "energy_above_hull_meV_per_atom": 4, "magnetic_order": "ferromagnetic"}, "notes_on_the_results": {"notes": ["The plasma frequency is 7.77 eV in the ab plane and 5.55 along c, with a root mean square of 7.11.", "The resistivity times λ is 6.14 × 10⁻¹⁶ Ω m² in the ab plane and 15.5 along c, with a harmonic mean of 7.69.", "The mean plasma frequency is 5.68 eV for the majority spin and 4.28 eV for the minority spin, which add in squares. In these sums the two spins have 0.17 and 0.40 states per eV and atom, with root-mean-square velocities of 10.3 and 5.02 × 10⁵ m/s. With one relaxation time, the current's spin polarisation is 28%, in favour of the majority spin."]}, "run_times": {"this_property": ["r²SCAN single point with band energies, 3 runs (3 atoms, 4,608 k-points, spin-polarised): from 20 s (bands at 157 k-points) to 26 s (bands at 320 k-points) on 4 vCPUs, summing to 72 s.", "BoltzTraP2, band interpolation and Boltzmann transport, 2 runs (3 atoms, 11 bands): 22 s (157 irreducible k-points) and 24 s (387 irreducible k-points) on 4 vCPUs (Intel Xeon).", "Together these used 7.9 vCPU-minutes."]}}